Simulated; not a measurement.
{"formula": "CaHAsO4·2H2O", "space_group": "Cc", "property": "Seebeck coefficient against doping and temperature", "of": {"carriers": "electrons"}, "method": {"name": "Boltzmann equation at a constant relaxation time, on HSE06's bands with spin–orbit coupling, as our own script fitted them to its levels and r²SCAN's", "program": "The DFT code and BoltzTraP2 26.3.1", "known_error": "In our only tests with gaps over 1 eV in r²SCAN, on three oxides and TiCoSb, whose gaps reach 2.2 eV, it fell short of all 14 measured coefficients, typically by a third."}, "notes": ["BoltzTraP2 interpolated the bands from 101 k-points that symmetry leaves distinct, and misses further points near the edges by about 1 meV.", "Each mass is that of one parabolic band with as many electrons and the same conductivity or Seebeck coefficient.", "The values without an axis are for grains of all orientations side by side. In so low a symmetry the axes are the conductivity's principal ones, which are found anew at each doping and temperature.", "While one sign of carrier conducts, the coefficient depends on how the relaxation time changes with energy, and not on its length. The second set of values has scattering in proportion to the density of states, which in doped crystals missed measurements by more, nearly always falling short, and sometimes had the wrong sign.", "The highest power factor is sought among the dopings of 10¹⁷ to 10²¹ per cm³ that give the coefficient the carriers' own sign, and leave the Fermi level within 0.5 eV of the gap.", "Doping only moves the Fermi level in the static crystal's bands, which is crude at 10²¹ per cm³. Phonon drag and polarons are left out, and whether the crystal can be so doped or so heated isn't calculated.", "The remaining notes are on the crystal's structure and ground state.", "The gap in r²SCAN+rVV10 is typically 20 to 30% too narrow, by our tests."], "caution": "Some of these results are doubtful; see the notes after them.", "values": {"net_doping_per_cm3": [1e+18, 1e+19, 1e+20, 1e+21], "seebeck_coefficient_microvolt_per_K": {"300 K": [-408, -217, -70, null], "600 K": [-498, -302, -127, null], "900 K": [-552, -355, -170, null]}, "seebeck_coefficient_with_scattering_by_density_of_states_microvolt_per_K": {"300 K": [-358, -174, -45, null], "600 K": [-449, -255, -89, null], "900 K": [-500, -304, -125, null]}, "seebeck_coefficient_by_axis_microvolt_per_K": {"best conducting": {"300 K": [-408, -217, -71, null], "600 K": [-498, -303, -128, null], "900 K": [-552, -355, -171, null]}, "second": {"300 K": [-408, -217, -71, null], "600 K": [-498, -303, -128, null], "900 K": [-552, -355, -170, null]}, "third": {"300 K": [-408, -217, -70, null], "600 K": [-498, -302, -126, null], "900 K": [-550, -353, -169, null]}}, "conductivity_over_relaxation_time_1e18_per_ohm_m_s": {"300 K": [0.054, 0.53, 5.1, null], "600 K": [0.052, 0.52, 5.0, null], "900 K": [0.05, 0.5, 4.9, null]}, "conductivity_over_relaxation_time_by_axis_1e18_per_ohm_m_s": {"best conducting": {"300 K": [0.055, 0.55, 5.2, null], "600 K": [0.053, 0.53, 5.1, null], "900 K": [0.052, 0.51, 5.0, null]}, "second": {"300 K": [0.054, 0.54, 5.1, null], "600 K": [0.052, 0.52, 5.0, null], "900 K": [0.051, 0.5, 4.9, null]}, "third": {"300 K": [0.053, 0.52, 5.0, null], "600 K": [0.051, 0.51, 4.9, null], "900 K": [0.049, 0.49, 4.7, null]}}, "fermi_level_above_the_conduction_band_bottom_eV": {"300 K": [-0.06, 0.01, 0.15, null], "600 K": [-0.17, -0.04, 0.13, null], "900 K": [-0.3, -0.12, 0.1, null]}, "conductivity_mass_in_electron_masses": {"300 K": [0.52, 0.53, 0.55, null], "600 K": [0.54, 0.54, 0.56, null], "900 K": [0.56, 0.56, 0.58, null]}, "seebeck_mass_in_electron_masses": {"300 K": [0.51, 0.52, 0.52, null], "600 K": [0.52, 0.52, 0.52, null], "900 K": [0.52, 0.52, 0.53, null]}, "highest_power_factor_over_relaxation_time_1e10_W_per_m_K2_s": {"300 K": 3.0, "600 K": 8.2, "900 K": 15}, "doping_at_that_power_factor_per_cm3": {"300 K": 3e+19, "600 K": 9e+19, "900 K": 2e+20}, "seebeck_coefficient_at_that_power_factor_microvolt_per_K": {"300 K": -131, "600 K": -135, "900 K": -138}, "gap_of_these_bands_eV": 6.32}, "structure": {"cell": {"a": 6.506, "b": 15.32, "c": 5.922, "beta": 121.09}, "sites": [["Ca", "4a", 0, 0.1714, 0], ["H", "4a", 0.0929, 0.4337, 0.1073], ["H", "4a", 0.2487, 0.0095, 0.3468], ["H", "4a", 0.2353, 0.085, 0.5176], ["H", "4a", 0.2625, 0.4899, 0.7695], ["H", "4a", 0.2982, 0.3344, 0.9051], ["As", "4a", 0.4806, 0.1753, 0.9844], ["O", "4a", 0.0878, 0.2792, 0.3113], ["O", "4a", 0.2363, 0.374, 0.7485], ["O", "4a", 0.2505, 0.0737, 0.3628], ["O", "4a", 0.2514, 0.4466, 0.2585], ["O", "4a", 0.2633, 0.1012, 0.8289], ["O", "4a", 0.374, 0.2494, 0.109]], "relaxed_in": "r²SCAN+rVV10", "starting_structure": "a measured one from the Crystallography Open Database"}, "ground_state": {"method": "r²SCAN+rVV10", "program": "dft", "energy_above_hull_meV_per_atom": 1, "magnetic_order": "none"}, "notes_on_the_results": {"notes": ["The bands are r²SCAN's, corrected by a fit to HSE06's own levels at 39 k-points. Near the edges the fit misses a point that is left out of it by about 2 meV, on average.", "The bands have a gap of 6.32 eV, against a gap of 5.08 eV in r²SCAN with spin–orbit coupling.", "Within 0.3 eV of their bottom, the conduction bands have minima at Γ (one valley).", "A null Seebeck coefficient at one doping is where the Fermi level would lie over 0.5 eV beyond the gap, which wasn't calculated.", "The remaining notes are on the crystal's structure and ground state.", "Learned potentials relaxed some other structures of this formula and put them higher, and DFT didn't calculate them, so one may still be lower."]}, "run_times": {"this_property": ["r²SCAN single point (26 atoms, 40 k-points): 20 s on 4 vCPUs (AMD EPYC).", "r²SCAN single point (26 atoms, 168 k-points): 15 s on 16 vCPUs (AMD EPYC).", "r²SCAN single point with band energies, 2 runs (26 atoms, 40 k-points): 9 s (bands at 20 k-points) and 18 s (bands at 92 k-points) on 16 vCPUs (AMD EPYC).", "r²SCAN single point with band energies (26 atoms, 40 k-points, bands at 15 k-points): 25 s on 4 vCPUs (AMD EPYC).", "r²SCAN+SOC single point with band energies, 4 runs (26 atoms, 40 k-points): from 24 s (bands at 9 k-points) to 66 s (bands at 70 k-points) on 16 vCPUs, summing to 2.5 min.", "Gaussian-process model of a hybrid's correction to the bands, 3 runs: 2 s each on 4 vCPUs (AMD EPYC), summing to 6 s.", "HSE06+SOC single point with band energies, 2 runs (26 atoms, 20 k-points, light settings): 4.3 min (bands at 12 k-points) and 6.0 min (bands at 18 k-points) on 16 vCPUs (Intel Xeon).", "BoltzTraP2, band interpolation and Boltzmann transport (26 atoms, 28 bands, 101 irreducible k-points): 13 s on 4 vCPUs (AMD EPYC).", "BoltzTraP2, band interpolation and search for valleys (26 atoms, 28 bands, 101 irreducible k-points): 5 s on 4 vCPUs (AMD EPYC).", "Together these used 3.7 vCPU-hours."]}}